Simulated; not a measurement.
{"formula": "Mn3In2Cl8", "space_group": "C2/m", "property": "effective masses", "method": {"name": "r²SCAN+U+rVV10 without spin–orbit coupling or phonons, as the bare bands' conductivity masses, averaged over each edge's carriers at 300 K", "program": "The DFT code and BoltzTraP2 26.3.1"}, "notes": ["A carrier's mass is the harmonic mean over directions.", "The distance to the next band is the least at one k-point, among the states within 0.1 eV of the edge.", "The masses are averaged over magnetic domains.", "Spin–orbit coupling on its heavy atoms can change the masses markedly.", "The moments are held in their order, which a real crystal may have lost at 300 K. Another order, even of nearly the same energy, can halve or double a heavy mass.", "These masses can depend strongly on the U, and with the same U two codes differed by a quarter in one of our tests. Real carriers in such a crystal may hop as small polarons, which are left out.", "The remaining notes are on the crystal's structure and ground state.", "In our tests on five chlorides and bromides, the gap in r²SCAN with a U was up to 1.5 eV too narrow.", "r²SCAN+U+rVV10 can choose the wrong magnetic order, or give one to a crystal that really has none."], "caution": "Some of these results are doubtful; see the notes after them.", "structure": {"cell": {"a": 15.397, "b": 7.456, "c": 6.481, "beta": 107.14}, "sites": [["Mn", "2a", 0, 0, 0], ["Mn", "4h", 0, 0.2587, 0.5], ["In", "4i", 0.2745, 0, 0.8404], ["Cl", "4i", 0.0953, 0, 0.3982], ["Cl", "4i", 0.3955, 0, 0.5558], ["Cl", "8j", 0.0935, 0.2376, 0.8908]], "relaxed_in": "r²SCAN+U+rVV10 (U = 1.7 eV on Mn)", "starting_structure": "a calculated one from the Alexandria database"}, "values": {"electron_mass_mₑ": 4.9, "electron_masses_by_direction_mₑ": {"normal to the ab plane": 4.2, "along b": 5.0, "along a": 5.6}, "electron_density_of_states_mass_mₑ": 7.2, "effective_density_of_conduction_states_at_300_K_per_cm3": 4.8e+20, "distance_to_the_next_conduction_band_of_its_spin_eV": 0.0, "hole_mass_mₑ": 2.7, "hole_masses_by_direction_mₑ": {"at 11° from the normal to the bc plane": 1.7, "along b": 3.7, "at 11° from c": 4.1}, "hole_density_of_states_mass_mₑ": 3.7, "effective_density_of_valence_states_at_300_K_per_cm3": 1.8e+20, "distance_to_the_next_valence_band_of_its_spin_eV": 0.03}, "ground_state": {"method": "r²SCAN+U+rVV10", "program": "dft", "energy_above_hull_meV_per_atom": 38, "magnetic_order": "antiferromagnetic"}, "notes_on_the_results": {"notes": ["The magnetic cell is twice as large as the crystal's primitive cell. That folds the bands, so the next band can be the same one, brought from another wavevector."], "on_the_method": {"known_error": "We have no test on magnets or on bands as narrow as its electrons', whose masses depend strongly on the functional and the U, and whose real carriers often hop as small polarons."}}, "run_times": {"this_property": ["r²SCAN+U+rVV10 single point with band energies, 8 runs (26 atoms, 64 k-points, spin-polarised): from 21 s (bands at 1 k-point) to 3.5 min (bands at 160 k-points) on 16 vCPUs, summing to 17 min.", "BoltzTraP2, band interpolation and Boltzmann transport (26 atoms, 24 bands, 566 irreducible k-points): 10 s on 4 vCPUs (AMD EPYC).", "Together these used 4.7 vCPU-hours."]}}